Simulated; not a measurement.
{"formula": "Al7S10", "space_group": "R32", "property": "Seebeck coefficient against doping and temperature", "of": {"carriers": "electrons"}, "method": {"name": "Boltzmann equation at a constant relaxation time, on HSE06's bands with spin–orbit coupling, as our own script fitted them to its levels and r²SCAN's", "program": "The DFT code and BoltzTraP2 26.3.1", "known_error": "In our only tests with gaps over 1 eV in r²SCAN, on three oxides and TiCoSb, whose gaps reach 2.2 eV, it fell short of all 14 measured coefficients, typically by a third. Our checks add no k-points between the lines that a note describes, so a value can occasionally be off by several times what they show, above all where many bands cross near an edge, as in a supercell."}, "notes": ["Each mass is that of one parabolic band with as many electrons and the same conductivity or Seebeck coefficient.", "The values without an axis are for grains of all orientations side by side.", "While one sign of carrier conducts, the coefficient depends on how the relaxation time changes with energy, and not on its length. The second set of values has scattering in proportion to the density of states, which in doped crystals missed measurements by more, nearly always falling short, and sometimes had the wrong sign.", "The highest power factor is sought among the dopings of 10¹⁷ to 10²¹ per cm³ that give the coefficient the carriers' own sign, and leave the Fermi level within 0.5 eV of the gap.", "Doping only moves the Fermi level in the static crystal's bands, which is crude at 10²¹ per cm³. Phonon drag and polarons are left out, and whether the crystal can be so doped or so heated isn't calculated.", "The remaining notes are on the crystal's structure and ground state.", "The gap in r²SCAN is typically 20 to 30% too narrow, by our tests."], "structure": {"cell": {"a": 12.859, "c": 16.184}, "sites": [["Al", "6c", 0, 0, 0.0795], ["Al", "18f", 0.0087, 0.5931, 0.7491], ["Al", "18f", 0.0771, 0.8832, 0.273], ["S", "6c", 0, 0, 0.3213], ["S", "9d", 0.4255, 0, 0], ["S", "9e", 0.8112, 0, 0.5], ["S", "18f", 0.0325, 0.5694, 0.387], ["S", "18f", 0.0694, 0.1884, 0.135]], "relaxed_in": "r²SCAN", "starting_structure": "a guess, made by putting other elements into another crystal's structure, and relaxing or resizing it with learned potentials"}, "values": {"net_doping_per_cm3": [1e+18, 1e+19, 1e+20, 1e+21], "seebeck_coefficient_microvolt_per_K": {"300 K": [-566, -369, -182, -31], "600 K": [-642, -444, -248, -65], "900 K": [-679, -480, -283, -90]}, "seebeck_coefficient_with_scattering_by_density_of_states_microvolt_per_K": {"300 K": [-505, -309, -130, -6], "600 K": [-596, -398, -205, -42], "900 K": [-644, -445, -249, -70]}, "seebeck_coefficient_by_axis_microvolt_per_K": {"a": {"300 K": [-578, -380, -192, -25], "600 K": [-646, -448, -250, -55], "900 K": [-676, -478, -279, -79]}, "c": {"300 K": [-558, -362, -175, -34], "600 K": [-640, -442, -247, -72], "900 K": [-681, -482, -285, -97]}}, "conductivity_over_relaxation_time_1e18_per_ohm_m_s": {"300 K": [0.03, 0.3, 2.8, 17], "600 K": [0.023, 0.23, 2.2, 15], "900 K": [0.018, 0.18, 1.8, 13]}, "conductivity_over_relaxation_time_by_axis_1e18_per_ohm_m_s": {"a": {"300 K": [0.017, 0.17, 1.7, 11], "600 K": [0.014, 0.14, 1.4, 9.1], "900 K": [0.011, 0.11, 1.1, 7.5]}, "c": {"300 K": [0.057, 0.56, 5.2, 30], "600 K": [0.042, 0.41, 3.9, 26], "900 K": [0.033, 0.32, 3.1, 23]}}, "fermi_level_above_the_conduction_band_bottom_eV": {"300 K": [-0.1, -0.04, 0.03, 0.17], "600 K": [-0.27, -0.15, -0.03, 0.16], "900 K": [-0.46, -0.28, -0.1, 0.14]}, "conductivity_mass_in_electron_masses": {"300 K": [0.93, 0.94, 0.99, 1.6], "600 K": [1.2, 1.2, 1.3, 1.9], "900 K": [1.5, 1.6, 1.6, 2.2]}, "seebeck_mass_in_electron_masses": {"300 K": [1.8, 1.8, 1.8, 1.0], "600 K": [1.6, 1.6, 1.6, 1.1], "900 K": [1.4, 1.4, 1.4, 1.1]}, "highest_power_factor_over_relaxation_time_1e10_W_per_m_K2_s": {"300 K": 9.6, "600 K": 15, "900 K": 18}, "doping_at_that_power_factor_per_cm3": {"300 K": 1e+20, "600 K": 2e+20, "900 K": 3e+20}, "seebeck_coefficient_at_that_power_factor_microvolt_per_K": {"300 K": -157, "600 K": -181, "900 K": -188}, "gap_of_these_bands_eV": 3.67}, "ground_state": {"method": "r²SCAN", "program": "dft", "energy_above_hull_meV_per_atom": 10, "magnetic_order": "none"}, "notes_on_the_results": {"notes": ["The bands are r²SCAN's, corrected by a fit to HSE06's own levels at 33 k-points. Near the edges the fit misses a point that is left out of it by about 3 meV, on average.", "The bands have a gap of 3.67 eV, against a gap of 3.09 eV in r²SCAN with spin–orbit coupling.", "Within 0.3 eV of their bottom, the conduction bands have minima at a point near k = (0, 0, 0.75) (2 valleys) and at a point near k = (0, 0.02, 0.54) (2 valleys, 0.23 eV higher). Here k is in the reciprocal axes of the conventional cell. Valleys with a barrier of under 15 meV between them count as one. Where two bands cross, the interpolation can make the crossing look like a valley.", "The sums count the calculated bands' states within 1.2 eV of the band edges, with BoltzTraP2's limit on the Fermi function's argument (fd._FD_XMAX) set to 60. For the second set, our script finds the mean squared velocity at each energy in bins of 0.005 meV, on up to eight randomly shifted k-meshes.", "BoltzTraP2 interpolated the bands from 313 k-points that symmetry leaves distinct, and misses further points near the edges by about 1 meV. The crystal's lattice planes lie up to 9.2 Å apart, so each k-point near a band edge was put on a line of 12 across the zone, at right angles to those planes. As a check, the sums were repeated with lines of half as many, with other random shifts. That changes the given tables of Seebeck coefficients and conductivities by 2% or less, with a coefficient's size taken as at least 86 μV/K and at most 500."]}, "run_times": {"this_property": ["r²SCAN+SOC single point with band energies, 4 runs (34 atoms, 3×3×3 k-mesh): from 32 s (bands at 3 k-points) to 4.8 min (bands at 76 k-points) on 16 vCPUs (Intel Xeon), summing to 9.3 min.", "Gaussian-process model of a hybrid's correction to the bands, 3 runs: 2 s each on 4 vCPUs (AMD EPYC), summing to 6 s.", "HSE06+SOC single point with band energies, 4 runs (34 atoms, 9 k-points, light settings): from 5.7 min (bands at 6 k-points) to 13 min (bands at 9 k-points) on 32 vCPUs (Intel Xeon), summing to 37 min.", "r²SCAN+SOC single point with band energies, 3 runs (34 atoms, 3×3×3 k-mesh): from 3.8 min to 9.2 min (both of those: bands at 69 k-points) on 16 vCPUs (Intel Xeon), summing to 21 min.", "BoltzTraP2, band interpolation and Boltzmann transport, 2 runs (34 atoms, 30 bands): 18 s (313 irreducible k-points) and 18 s (228 irreducible k-points) on 4 vCPUs (AMD EPYC).", "BoltzTraP2, band interpolation and search for valleys (34 atoms, 30 bands, 113 irreducible k-points): 3 s on 4 vCPUs (AMD EPYC).", "Together these used 28 vCPU-hours."]}}